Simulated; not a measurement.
{"formula": "RhVTe4", "space_group": "Cm", "property": "relaxed structure and formation energy", "method": {"name": "r²SCAN+rVV10", "program": "dft", "known_error": "On layered crystals in our tests, it missed measured formation enthalpies by 0.08 eV per atom and volumes by 1.9% on average. Its competing phases and elements may have used one too. Put on one zero, their energies agreed within 0.13 meV per atom in nine of ten, but about one magnetic run in fifty ended in another state."}, "notes": ["The values with spin–orbit coupling rest on a further run, with no atom moved and the spins started along c. All the others leave it out.", "The hull is built from a list of measured and predicted phases of these elements, in the same method. Most of those were relaxed by a learned potential and then loosely by DFT, which in a few left the potential's cell as it was.", "In our tests the cohesive energies of 22 transition metals missed by 0.4 eV per atom on average, and a compound carries its elements' errors in proportion.", "The states at the Fermi level are averaged over about 0.1 eV.", "A label such as Te1 counts that element's sites, in the structure's order.", "The formation energy is relative to fcc Rh, bcc V and trigonal Te.", "r²SCAN+rVV10 can give a metal moments that are too large, or that the real one lacks, and can choose the wrong order."], "values": {"formation_energy_eV_per_atom": -0.444, "energy_above_hull_meV_per_atom": 69, "cohesive_energy_eV_per_atom": 3.91, "band_gap_eV": 0.0, "states_at_fermi_level_per_eV_per_atom": 0.49, "unenhanced_sommerfeld_coefficient_mJ_per_K2_per_mol_of_atoms": 1.16, "density_g_per_cm3": 7.31, "volume_Å3_per_atom": 25.14, "magnetic_order": "antiferromagnetic", "kind_of_order_is_decided_in_this_method": true, "net_moment_μB_per_formula_unit": 0.0, "formation_energy_with_spin_orbit_eV_per_atom": -0.442, "band_gap_with_spin_orbit_eV": 0.0, "states_at_fermi_level_with_spin_orbit_per_eV_per_atom": 0.47, "dimensions_of_bonding": 2, "is_polar": true, "nearest_neighbours_Å": {"V–Te": 2.56, "Rh–Te": 2.65}, "neighbours": {"Rh": "6 Te at 2.65 to 2.69 Å and 2 V at 3.18 Å [RhTe₆ octahedron, angles 79 to 104°]", "V": "6 Te at 2.56 to 2.78 Å and 2 Rh at 3.18 Å [VTe₆ octahedron, angles 76 to 108°]", "Te1": "1 Rh at 2.68 Å and 2 V at 2.75 Å", "Te2": "2 Rh at 2.66 Å and 1 V at 2.78 Å", "Te3": "1 V at 2.56 Å and 2 Rh at 2.69 Å", "Te4": "1 Rh at 2.65 Å and 2 V at 2.66 Å"}, "shortest_distances_of_other_pairs_Å": {"Rh–Rh": 3.83, "V–V": 3.83}, "lowest_mixture_of_other_formulas": [{"formula": "RhTe2", "space_group": "C2/m", "share_of_atoms": 0.5, "formation_energy_eV_per_atom": -0.479, "structure_is_by_analogy": true}, {"formula": "VTe2", "space_group": "Pa-3", "share_of_atoms": 0.5, "formation_energy_eV_per_atom": -0.547, "structure_is_by_analogy": true}], "energy_above_that_mixture_meV_per_atom": 69}, "structure": {"cell": {"a": 13.593, "b": 3.828, "c": 6.31, "beta": 113.24}, "sites": [["Rh", "2a", 0, 0, 0], ["V", "2a", 0.4869, 0, 0.587], ["Te", "2a", 0.0987, 0, 0.4618], ["Te", "2a", 0.3919, 0, 0.1073], ["Te", "2a", 0.6377, 0, 0.9906], ["Te", "2a", 0.8488, 0, 0.5773]], "relaxed_in": "r²SCAN+rVV10", "before_relaxation": {"source": "a calculated one from the Alexandria database", "space_group": "Cm", "cell": {"a": 13.742, "b": 3.742, "c": 6.277, "beta": 104.4}, "sites": [["Rh", "2a", 0, 0, 0], ["V", "2a", 0.4909, 0, 0.6062], ["Te", "2a", 0.0975, 0, 0.4335], ["Te", "2a", 0.399, 0, 0.1563], ["Te", "2a", 0.6355, 0, 0.951], ["Te", "2a", 0.8537, 0, 0.6283]]}}, "notes_on_the_results": {"notes": ["DFT reaches this structure both by itself and after a learned potential has taken the relaxation's first steps. No distortion of lower symmetry was looked for, except any that an order of spins or orbitals brings, so the crystal may be unstable against one.", "Through its 6 Te, Rh shares edges with 2 Rh and 4 V. Through its 6 Te, V shares edges with 4 Rh and 2 V.", "The strongest bonds, judged by their lengths, form layers, and the shortest contact between those is Te–Te at 3.68 Å.", "Another structure of this formula, one built by analogy with a form of TaRhTe₄, in space group Pmn2_1, lies 11 meV per atom below the crystal. That structure has a formation energy of −0.454 eV per atom and 25.4 Å³ per atom, and is listed with 24 atoms in its primitive cell. On its own mesh of k-points, that structure's gap is zero in r²SCAN+rVV10 (a full calculation may find another magnetic order, and a gap that differs by about 1 eV).", "The RhTe₂ in the mixture lies 24 meV per atom below a measured form, which is in space group Pa-3 (COD 4124648)."]}, "run_times": {"relaxation_and_ground_state": ["The learned potential PET-OMat, first guess at the structure, which DFT may not use (6 atoms): 10 s on 4 vCPUs (AMD EPYC).", "r²SCAN+rVV10 single point, 4 runs (6 atoms): from 13 s (192 k-points, light settings) to 21 s (192 k-points, spin-polarised, light settings) on 4 vCPUs (AMD EPYC), summing to 70 s.", "r²SCAN+rVV10 single point, 14 runs (spin-polarised, light settings): from 8 s (6 atoms, 240 k-points) to 32 s (24 atoms, 48 k-points) on 16 vCPUs (AMD EPYC), summing to 3.8 min.", "r²SCAN+rVV10 relaxation, 11 runs (spin-polarised): from 11 s (6 atoms, 120 k-points, 2 steps) to 3.2 min (12 atoms, 384 k-points, 5 steps) on 16 vCPUs (AMD EPYC), summing to 13 min.", "r²SCAN+rVV10 single point (12 atoms, 120 k-points, spin-polarised, light settings): 44 s on 16 vCPUs (AMD EPYC).", "r²SCAN+rVV10 single point with band energies (12 atoms, 384 k-points, bands at 236 k-points, spin-polarised): 1.7 min on 16 vCPUs (AMD EPYC).", "r²SCAN+rVV10 single point with density of states (12 atoms, 70 k-points, 560-point k-mesh for the density of states, spin-polarised): 51 s on 16 vCPUs (AMD EPYC).", "r²SCAN+rVV10+SOC single point with density of states (12 atoms, 70 k-points, 560-point k-mesh for the density of states): 11 min on 16 vCPUs (AMD EPYC).", "Together these used 8.4 vCPU-hours."]}}